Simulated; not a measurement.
{"step": "HI* → H* + I*", "covered_by": "Cl*, 6 in the cell, or 4.8 a nm²", "face": "tetragonal WSi₂(112)", "about": "Part of a network of reactions for the thermal atomic layer deposition of WSi2 on itself. The slab was cut from the crystal at rev-vdW-DF2's lattice (a = 3.226, c = 7.858 Å), and is 8.4 Å thick, with its lowest 57% of atoms held and Si outermost. In rev-vdW-DF2 it had the lowest surface energy of 19 endings of 9 low-index faces that aren't polar, each in its smallest cell, at chemical potentials midway between those of the film's equilibria with its two neighbouring solids. In rev-vdW-DF2's tests of this slab with Cl, CO and an adatom, a finer k-mesh than the energies' moved an energy of adsorption by up to 0.005 eV (0.3%), a wider cell (where the site was the same) by 0.04 eV (2.4%), and more held layers by 0.09 eV (5.5%), where the percentages are of those energies' mean size. Its outer atoms shift off their symmetric places, in patterns that lie within 0.02 eV a cell of one another. The film is taken to be this form of the crystal, though it may grow in another, or be amorphous.", "method": "Plane-wave PAW DFT in our DFT code. rev-vdW-DF2 made the structures and vibrations, from starts that learned potentials proposed, and r²SCAN+rVV10, optB88-vdW and RPBE are single points on those structures. optB88-vdW is close kin to rev-vdW-DF2, so their agreement shows little. RPBE has no dispersion, so it binds large fragments too weakly, to the slab and to each other. A star marks what is adsorbed. Energies are electronic, with no zero-point energy unless they say so. PET-MAD ran with D3 dispersion. The slab is W24Si60, with its lowest 48 atoms held, in a cell of 1.24 nm² by 25 Å, with a dipole correction. Its k-mesh is 2×2 shifted for structures and 3×3 for energies, which are extrapolated from a Gaussian smearing of 0.2 eV. Each energy had a search for lower electronic states. rev-vdW-DF2's also tested for a magnet, and the other methods have spin only where it found one. In a bond or a structure the slab's atoms are marked (s) and the layer's (l), and z is from the slab's highest atom under the layer alone. Atoms count as bonded within 1.22 times the sum of their covalent radii plus 0.1 Å, and hollows of different stacking aren't told apart. Wavenumbers are with the slab held still, so by the reduced mass the stretch of a bond to one of its atoms is too low, by up to about half where that atom is much the lighter. The layer is held still too, so the stretch of a heavy atom's bond to one of its light atoms can be several times too low. The layer's copies are spectators, and whatever the equation names is added to them. Every structure has that same count, which stay whole on the slab but are arranged anew, and its energy is taken against the layer alone, as its own search arranged it, which needn't be the lowest way. What is added can squeeze the spectators into the rest of a small cell, which can cost more than on a wide face at this coverage. Only a metal atom that is added, bare or in a complex, may bond to spectators, and not if one of its ligands is their like. Any other bond to one counts as another species, and so as another step. Whether such a layer would form, or last at a process's temperature, isn't tested here. Each reactant and product is at its lowest found, in a cell of its own with the whole layer.", "the_layer_alone_in_rev-vdW-DF2": {"copies_by_their_bonds": {"Cl to 1 Si": 6}}, "search": "The learned potential PET-MAD began 18 scans and 40 guesses with the bonds half made, tried tops in 80 further arrangements of the spectators, and refined the lowest. DFT tried 3 of its lowest paths, and a lower one may exist. Moves between sites, of the spectators too, are taken to be faster than the step.", "known_errors": ["Against 15 barriers of small molecules on Ru, Rh, Ir and NiAl, derived from measurements (three are those of functionals that match molecular beams, one of them RPBE), the mean absolute error was 0.41 eV (46% of the mean size) in rev-vdW-DF2, 0.50 (55%) in r²SCAN+rVV10, 0.35 (39%) in optB88-vdW and 0.16 (18%) in RPBE. On average rev-vdW-DF2 put the 7 from the gas 0.56 eV (77%) too low, the 5 splittings on the surface 0.29 eV (31%) too low and the 3 recombinations 0.28 eV (22%) too high. In rev-vdW-DF2, 29 differences between them of over 0.2 eV (0.87 on average) were 58% off, and 86% had the right sign. So rev-vdW-DF2 missed our pass mark (0.2 eV and 25%, with differences under 50% off and 85% right in sign). RPBE met it. Trends between faces are barely tested. No measured case had a halogen, a precursor or a large ligand, or was on Mo or a silicide.", "That check is of clean faces. Among spectators only two values were checked, water's binding among O on Ru and CO's barrier to burning among O on Rh (with 0.44 of a layer, against the measured 0.5), and the mean absolute error was 0.18 eV (20% of the mean size) in rev-vdW-DF2, 0.33 (37%) in r²SCAN+rVV10, 0.18 (21%) in optB88-vdW and 0.27 (30%) in RPBE. These are too few for a pass.", "A lower arrangement may exist. A fragment that is no step's reactant has seldom had such a start.", "Of 161 random states and tops on covered faces, a search twice as long from another seed found one lower by over 0.1 eV for 29 (18%), by 1.12 eV at most, and only a higher one for 25. It found one for 1 of the 2 that had none.", "In 14 random cases with no spin in the narrower cells, VASP's r²SCAN+rVV10 gave the saddles' heights over their two ends within 0.008 eV of this program's on average (1.0% of their mean size), and 0.04 eV at worst."], "outcome": "The top is a saddle that was converged on DFT's forces, with a negative curvature along its mode. DFT relaxations from its two sides gave the structures before and after it. Those could stop at 0.05 eV/Å, so either may be a shelf and no true minimum.", "top_above_the_reactants_eV": {"covered": {"rev-vdW-DF2": 0.34, "r²SCAN+rVV10": 0.38, "optB88-vdW": 0.4, "RPBE": 0.53, "range": "0.19 eV, 46% of their mean size (0.06 eV without RPBE)"}, "clean": {"rev-vdW-DF2": 0.0, "r²SCAN+rVV10": -0.03, "optB88-vdW": 0.04, "RPBE": 0.08}}, "top_above_the_free_molecule_eV": {"covered": {"rev-vdW-DF2": 0.16, "r²SCAN+rVV10": 0.19, "optB88-vdW": 0.16, "RPBE": 1.01, "range": "0.85 eV, 224% of their mean size (0.03 eV without RPBE)", "signs": "agree"}, "clean": {"rev-vdW-DF2": -0.34, "r²SCAN+rVV10": -0.38, "optB88-vdW": -0.33, "RPBE": 0.11}}, "top_above_the_products_eV": {"covered": {"rev-vdW-DF2": 1.27, "r²SCAN+rVV10": 1.48, "optB88-vdW": 1.35, "RPBE": 1.23, "range": "0.25 eV, 19% of their mean size (0.21 eV without RPBE)"}, "clean": {"rev-vdW-DF2": 1.86, "r²SCAN+rVV10": 2.05, "optB88-vdW": 1.93, "RPBE": 1.95}}, "reaction_energy_eV": {"covered": {"rev-vdW-DF2": -0.93, "r²SCAN+rVV10": -1.11, "optB88-vdW": -0.95, "RPBE": -0.71, "range": "0.40 eV, 43% of their mean size (0.18 eV without RPBE)", "signs": "agree"}, "clean": {"rev-vdW-DF2": -1.86, "r²SCAN+rVV10": -2.08, "optB88-vdW": -1.89, "RPBE": -1.87}}, "rise_of_the_top_from_the_clean_face_eV": {"rev-vdW-DF2": 0.5, "r²SCAN+rVV10": 0.58, "optB88-vdW": 0.5, "RPBE": 0.9, "range": "0.40 eV, 65% of their mean size (0.08 eV without RPBE)", "signs": "agree"}, "rates": {"about": "By transition-state theory, at kT/h over the highest in free energy of the top and the two sides, with no tunnelling, diffusion or count of equivalent paths. Where two fragments meet, a constant is per site, and is to be multiplied by both coverages. The adsorbate's atoms vibrate harmonically on a rigid slab, with imaginary modes and those under 50 cm⁻¹ raised to that, which understates the entropy of what is loosely bound. They leave out the layer's own vibrations and the entropy of its arrangements.", "°C": [200, 300, 400], "forward": {"rev-vdW-DF2_zero_point_change_to_the_top_eV": -0.08, "rev-vdW-DF2_prefactor_over_the_top_at_300_°C_per_s": "1.6e+12", "log10_rate_constant_per_s": {"rev-vdW-DF2": [9.4, 9.9, 10.3], "r²SCAN+rVV10": [9.1, 9.6, 10.0], "optB88-vdW": [8.8, 9.4, 9.8], "RPBE": [7.5, 8.3, 8.9], "range": [1.9, 1.6, 1.4], "range_without_RPBE": [0.6, 0.5, 0.5]}}, "backward": {"rev-vdW-DF2_zero_point_change_to_the_top_eV": -0.1, "rev-vdW-DF2_prefactor_over_the_top_at_300_°C_per_s": "7.3e+12", "log10_rate_constant_per_s": {"rev-vdW-DF2": [0.3, 2.6, 4.1], "r²SCAN+rVV10": [-2.0, 0.7, 2.5], "optB88-vdW": [-0.6, 1.8, 3.5], "RPBE": [0.7, 2.9, 4.4], "range": [2.7, 2.2, 1.9], "range_without_RPBE": [2.3, 1.9, 1.6]}}, "from_the_gas": {"about": "Of an ideal gas that is trapped at every collision, and then either leaves or takes this step, on 15 sites a nm². It assumes a free way to where the path begins, which may be a ready hole in the layer, so the real chance may be orders of magnitude lower.", "collisions_per_site_and_s_at_10_Pa": [7100.0, 6500.0, 6000.0], "log10_chance_per_collision_if_the_way_in_is_free": {"rev-vdW-DF2": [-3.8, -3.5, -3.2], "r²SCAN+rVV10": [-4.2, -3.8, -3.5], "optB88-vdW": [-3.9, -3.5, -3.3], "RPBE": [-12.9, -11.0, -9.6], "range": [9.1, 7.5, 6.4], "range_without_RPBE": [0.4, 0.3, 0.3]}}}, "in_rev-vdW-DF2": {"apart": {"HI*": "no bond to the slab", "H*": "H to 1 W", "I*": "I to 1 Si"}, "along_the_path": {"before": {"eV_against_the_top_on_the_structures_mesh": -0.33, "parting_I1–H2_Å": 1.64, "bonded": "no bond to the slab"}, "top": {"eV_against_the_top_on_the_structures_mesh": 0.0, "parting_I1–H2_Å": 1.87, "bonded": "I to 1 Si"}, "after": {"eV_against_the_top_on_the_structures_mesh": -0.69, "parting_I1–H2_Å": 3.16, "bonded": "I to 1 Si; H to 1 W"}}, "at_the_top": {"bonds_to_the_slab_Å": {"I1–Si(s)": [2.97]}, "own_bonds_Å": {"I1–H2": 1.87}, "bader_charge_e": -0.14, "bader_charges_e": {"I1": -0.09, "H2": -0.05}, "work_function_eV": {"the_layer_alone": 5.74, "with_it": 5.71}, "wavenumbers_cm-1": "549i 59 63 126 494 711", "to_the_nearest_spectators_Å": ["I1–Cl(l) 3.56", "I1–Cl(l) 3.58", "I1–Cl(l) 3.64"], "structure_Å": "I1 0.00 0.00 2.22; H2 0.65 -1.06 0.83; Si(s) 0.58 1.01 -0.51; Cl(l) 0.00 -3.56 2.08; Cl(l) 3.57 0.18 2.04; Cl(l) -0.21 3.63 2.07"}}, "notes": ["In RPBE the reactant lies above the free molecule at this structure, so barriers and rates from that state mean little there."], "doubts": ["The barrier to getting through the layer from the gas has no estimate here, and may be what limits this step.", "Some of these results are doubtful; see the notes after them."], "notes_on_the_results": {"doubts": ["In rev-vdW-DF2 4 of 5 starts of HI* on the clean face didn't stay as they were. The lowest of those became H* + I*, 1.79 eV below the given state, which may be short-lived.", "I*, with the layer, moves an atom of the slab by about 1.35 Å, so it doesn't simply lie on the face as that was cut."]}, "run_times": ["a search for a fragment's layers with the learned potential PET-MAD (102 atoms): 2,910 s on 16 vCPUs (AMD EPYC).", "anneals by molecular dynamics, and relaxations with a learned potential, and not DFT (90 atoms): 103 s on one shared H100.", "relaxations with a learned potential, and not DFT (90 atoms): 1 s on one shared H100.", "rev-vdW-DF2 relaxation of a slab in our DFT code, 3 runs (90 atoms): 51 to 99 s each on 16 vCPUs (AMD EPYC).", "rev-vdW-DF2 single point on a slab in our DFT code, with a search for lower electronic states, 3 runs (90 to 92 atoms): 26 to 483 s each on 16 vCPUs (AMD EPYC, Intel Xeon).", "a search for a fragment's poses with the learned potential PET-MAD (86 atoms): 104 s on 16 vCPUs (AMD EPYC).", "a search for a step's saddles with the learned potential PET-MAD, 2 runs (86 to 92 atoms): 1,264 to 1,597 s each on 16 vCPUs (AMD EPYC).", "a search for a fragment's poses among spectators with the learned potential PET-MAD (92 atoms): 313 s on 16 vCPUs (AMD EPYC).", "rev-vdW-DF2 search for a saddle and its ends in our DFT code, with the learned potential PET-MAD choosing the steps (92 atoms): 602 s on 16 vCPUs (AMD EPYC).", "r²SCAN+rVV10 single point on a slab in our DFT code, with a search for lower electronic states, 2 runs (90 to 92 atoms): 116 to 219 s each on 16 vCPUs (AMD EPYC, Intel Xeon).", "optB88-vdW single point on a slab in our DFT code, with a search for lower electronic states, 2 runs (90 to 92 atoms): 46 to 59 s each on 16 vCPUs (AMD EPYC).", "RPBE single point on a slab in our DFT code, with a search for lower electronic states, 2 runs (90 to 92 atoms): 36 to 75 s each on 16 vCPUs (AMD EPYC, Intel Xeon).", "rev-vdW-DF2 force constants of an adsorbate by finite differences in our DFT code (92 atoms): 272 s on 16 vCPUs (Intel Xeon)."]}